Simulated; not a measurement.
{"formula": "Zr2Fe3Si", "space_group": "P6_3/mmc", "property": "optical response and colour of a metal", "method": {"name": "r²SCAN", "program": "dft", "known_error": "In our tests on 21 metals, its reflectance near 633 nm missed the measured one by 4 percentage points in the median, but by 19 to 28 in copper, TiN and AuAl₂, and in an earlier test by 38 in VN."}, "notes": ["The spectrum is that of independent particles, without local fields or spin–orbit coupling. The free electrons' damping isn't calculated, but taken as 0.1 eV. The transitions between bands are smeared by 0.1 eV, and their lifetimes, which would smooth peaks and dips, are left out.", "A reflectance is a flat surface's at normal incidence, and the colour is that of its mirror reflection in daylight. They and ε are means over polarisations. The film is free-standing and has that mean ε, and the sunlight is AM1.5G. The sphere is far smaller than the wavelength, and a value for a range is a mean over photon energy.", "These are the figures of the magnetic order that is given, and can change much with that order. The plasma energy and colour can be far off if the moments are false.", "The lowest plasmon is taken as the first energy at which ε₁ rises through zero with an ε₂ under 2, or under 5 if that zero is sharp. The strongest peak of energy loss can lie far higher. Over 8 eV ε₁ often grazes zero, so the plasmon can be many eV wide, and another zero could have counted. Its energy hasn't been tested against measurement.", "The remaining notes are on the crystal's structure and ground state.", "r²SCAN can give a metal moments that are too large, or that the real one lacks, and can choose the wrong order."], "values": {"unscreened_plasma_energy_of_free_electrons_eV": 2.83, "least_unscreened_plasma_energy_over_polarisations_eV": 2.41, "polarisation_of_plasmon_and_onset": "along c", "lowest_plasmon_eV": 18.26, "interband_onset_eV": null, "reflectance_percent": {"450 nm": 55, "550 nm": 58, "633 nm": 60, "650 nm": 60}, "permittivity_at_633_nm": {"ε1": -0.34, "ε2": 28}, "interband_ε2": {"0.5 eV": 50, "0.75 eV": 45, "1 eV": 42, "1.25 eV": 39, "1.5 eV": 37, "2 eV": 27, "3 eV": 16, "5 eV": 10}, "plasmonic_quality_−ε1/ε2_at_633_nm": 0.01, "colour_CIELAB": {"L*": 80, "a*": 1, "b*": 2, "C*": 3}, "sunlight_absorbed_by_an_opaque_piece_percent": 41, "daylight_through_a_10_nm_film_percent": 18, "width_of_hyperbolic_range_eV": 0.0, "absorption_of_a_small_sphere_in_water_um2_per_um3": {"400 to 700 nm": 13, "700 to 1350 nm": 3.5}, "mean_interband_ε2_from_800_to_2500_nm": 42}, "structure": {"cell": {"a": 4.982, "c": 8.166}, "sites": [["Zr", "4f", "1/3", "2/3", 0.0631], ["Fe", "6h", 0.8307, 0.6614, 0.25], ["Si", "2a", 0, 0, 0]], "relaxed_in": "r²SCAN", "starting_structure": "a calculated one from the Materials Project"}, "ground_state": {"method": "r²SCAN", "program": "dft", "energy_above_hull_meV_per_atom": 0, "magnetic_order": "ferrimagnetic"}, "notes_on_the_results": {"notes": ["The free electrons' plasma energy is 2.83 eV (2.4 across c and 3.5 along c). The plasmon is given for light polarised along c, where the crystal conducts best. That polarisation's ε₁ first rises through zero at 0.44 eV, but with an ε₂ of 63 that is too damped to count as a plasmon. The lowest zero that is sharp, or has little loss, is the plasmon at 18.26 eV.", "For light polarised along c, the ε₂ of the transitions between bands is already over 1 at 0.3 eV, the lowest energy that is looked at, so no onset is given. A clear window, in which it stays under 1 just above the plasmon, is looked for only where the plasmon lies under 5 eV.", "At 633 nm, by axis, ε is 2.0 + 30i across c and −5.0 + 22i along c.", "The absorption of a small sphere of it in water has no strong, clear peak between 0.5 and 5 eV, but rises to 50 μm² per μm³ by 5 eV. The sphere's plasmon needs ε₁ near −3.5 and a small ε₂.", "From 1.47 eV to 2.10 eV, ε₁ is negative for one polarisation and positive for another, and that is the widest of several such stretches. But to count as hyperbolic it has to be larger in size than ε₂ in both, and no such range is 0.05 eV wide. Within that stretch it comes nearest at 1.66 eV, where ε is 7.1 + 33i across c and −7.2 + 34i along c."]}, "run_times": {"this_property": ["r²SCAN single point with independent-particle optics (12 atoms, 600 k-points, 104 empty bands, spin-polarised): 17 min on 16 vCPUs (AMD EPYC)."]}}